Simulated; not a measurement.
{"formula": "TlCrP2O7", "space_group": "P2_1/c", "property": "altermagnetism and spin splitting", "method": {"name": "r²SCAN+U (U = 1 eV on Cr)", "program": "dft", "known_error": "Its classing of a given order agreed with a second analysis for all 137 antiferromagnets in our tests, so it is as sure as the calculated order and structure."}, "notes": ["These values belong to the calculated collinear order, which may well not be the real one, and another order would have others.", "The values leave out spin–orbit coupling.", "The remaining notes are on the crystal's structure and ground state.", "In our tests on oxides, the gap in r²SCAN with a U missed measured ones by 0.5 eV on average, and was about as often too wide as too narrow.", "r²SCAN+U can choose the wrong magnetic order, or give one to a crystal that really has none."], "structure": {"cell": {"a": 7.481, "b": 9.924, "c": 8.235, "beta": 106.01}, "sites": [["Tl", "4e", 0.181, 0.1857, 0.05], ["Cr", "4e", 0.2377, 0.6006, 0.2613], ["P", "4e", 0.1317, 0.5958, 0.8331], ["P", "4e", 0.4344, 0.633, 0.6891], ["O", "4e", 0.0078, 0.5022, 0.2758], ["O", "4e", 0.0868, 0.7368, 0.7575], ["O", "4e", 0.1446, 0.5895, 0.017], ["O", "4e", 0.3168, 0.6044, 0.5116], ["O", "4e", 0.3314, 0.5546, 0.811], ["O", "4e", 0.371, 0.0745, 0.7672], ["O", "4e", 0.4446, 0.7185, 0.2401]], "relaxed_in": "r²SCAN+U (U = 1 eV on Cr)", "starting_structure": "a measured one from the Crystallography Open Database"}, "values": {"is_altermagnet": false, "largest_spin_moment_within_a_sphere_μB": 2.41, "best_other_order_less_best_altermagnet_meV_per_magnetic_atom": -0.9}, "ground_state": {"method": "r²SCAN+U", "program": "dft", "energy_above_hull_meV_per_atom": 0, "magnetic_order": "antiferromagnetic"}, "notes_on_the_results": {"notes": ["In the calculated order, spins are opposed in all of the Cr–Cr pairs at 5.07 Å and in all at 5.13 Å. The real crystal's pattern can be another.", "It isn't an altermagnet, since an inversion takes one spin's atoms to the other's, which makes the two spins' bands the same at every k-point. Of the orders that were searched, the best altermagnet lies 0.9 meV per Cr higher. That compares the best order of each sort on the structure and k-points of the search's rougher runs, and so leaves out what each gains by relaxing."]}}